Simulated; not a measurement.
{"formula": "TiS2", "space_group": "P-3m1", "property": "band gap under pressure", "method": {"name": "r²SCAN+rVV10, from cells of slightly less and more volume with the shape and atoms relaxed, at 0 K", "program": "dft", "known_error": "In our tests of r²SCAN on nine mostly stiff crystals without moments, the gap's dE/d ln V was on average 1.0 eV from the measured one and its dE/dP 7 meV per GPa, though a soft crystal's error per GPa can be many times that."}, "notes": ["Its molecules, chains or layers are only weakly bound to one another, so the modulus, and any slope per GPa, is rough."], "caution": "Some of these results are doubtful; see the notes after them.", "values": {"gap_slope_with_pressure_meV_per_GPa": -56.8, "gap_slope_with_log_volume_eV": 1.84, "least_direct_gap_slope_with_log_volume_eV": 0.46, "hydrostatic_bulk_modulus_GPa": 32.4}, "measured": ["The measured bulk modulus is 45.9 GPa, by x-ray diffraction under pressure (from the paper “High Pressure X-ray Diffraction Study of Titanium Disulfide”).", "Crystals usually soften as they warm, so a modulus that is measured at room temperature tends to lie below the true one at 0 K.", "Measured: bulk modulus 45.9 GPa."], "structure": {"cell": {"a": 3.411, "c": 5.74}, "sites": [["Ti", "1a", 0, 0, 0], ["S", "2d", "1/3", "2/3", 0.2448]], "relaxed_in": "r²SCAN+rVV10", "starting_structure": "a measured one from the Crystallography Open Database"}, "ground_state": {"method": "r²SCAN+rVV10", "program": "dft", "energy_above_hull_meV_per_atom": 0, "band_gap_eV": 0.13, "magnetic_order": "none"}, "notes_on_the_results": {"notes": ["With 1% less and more volume (steps of 0.01 in ln V), and the shape and atoms relaxed, the pressure changes by +0.34 and −0.31 GPa, which is a bulk modulus of 32.4 GPa. Each 1% of volume changes a by 0.13% and c by 0.74%.", "The r²SCAN+rVV10 gap changes by −18 meV when squeezed and by +19 meV when stretched, so dE/d ln V is 1.84 eV and dE/dP is −56.8 meV per GPa.", "The least direct gap changes by −4 meV when squeezed and by +5 meV when stretched, so its dE/d ln V is 0.46 eV and its dE/dP is −14.3 meV per GPa.", "A slope of under 1 eV in the volume is within the method's error, so even its sign is unsure.", "The remaining notes are on the crystal's structure and ground state.", "In r²SCAN+rVV10, a gap as narrow as this crystal's is often half the real one, or less."]}, "run_times": {"this_property": ["r²SCAN+rVV10 relaxation in a fixed cell, 5 runs (3 atoms, 847 k-points): from 5 s (1 step) to 13 s (3 steps) on 4 vCPUs (AMD EPYC), summing to 42 s.", "r²SCAN+rVV10 single point with band energies, 3 runs (3 atoms, 450 k-points): from 6 s (bands at 232 k-points) to 9 s (bands at 239 k-points) on 4 vCPUs (AMD EPYC), summing to 23 s.", "Together these used 4.3 vCPU-minutes."]}}